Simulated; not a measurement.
{"formula": "LiScAs2O7", "space_group": "C2", "property": "refractive index and optical absorption", "method": {"name": "r²SCAN by independent particles, moved to HSE06's gap, without excitons, local fields, phonons or spin–orbit coupling", "program": "dft", "known_error": "In our tests on 54 crystals with direct gaps over 1.2 eV, it missed the refractive index measured below the gap by 3% on average, while Abbe numbers were about a quarter too high, and absorption near the edge was often only half the measured."}, "notes": ["The remaining notes are on the crystal's structure and ground state.", "The gap in r²SCAN is typically 20 to 30% too narrow, by our tests."], "values": {"refractive_index_at_long_wavelengths": 1.75, "electronic_permittivity": 3.07, "refractive_index_at_589_nm": 1.78, "refractive_index_at_589_nm_by_polarisation": {"at 13° from a": 1.75, "at 27° from c": 1.78, "along b": 1.79}, "birefringence_at_long_wavelengths": 0.038, "birefringence_at_589_nm": 0.039, "abbe_number": 49, "onset_of_direct_absorption_at_1_per_μm_eV": 6.05, "onset_above_band_gap_eV": 0.15, "onset_of_direct_absorption_at_10_per_μm_eV": 6.72, "direct_absorption_at_589_nm_per_μm": 0, "efficiency_of_an_ideal_solar_cell_0.5_μm_thick_by_direct_absorption_percent": 0.0}, "structure": {"cell": {"a": 6.794, "b": 8.557, "c": 4.857, "beta": 103.97}, "sites": [["Li", "2a", 0, 0, 0], ["Sc", "2a", 0, 0.3798, 0], ["As", "4c", 0.2161, 0.7141, 0.409], ["O", "2b", 0, 0.7861, 0.5], ["O", "4c", 0.1116, 0.1957, 0.2814], ["O", "4c", 0.1755, 0.5415, 0.2506], ["O", "4c", 0.2475, 0.857, 0.1872]], "relaxed_in": "r²SCAN", "starting_structure": "a calculated one from the Materials Project"}, "ground_state": {"method": "r²SCAN", "program": "dft", "energy_above_hull_meV_per_atom": 0, "magnetic_order": "none"}, "notes_on_the_results": {"notes": ["Every transition is moved up by 1.25 eV, which makes the least direct gap 6.00 eV, as in HSE06. The band gap in HSE06 is 5.90 eV, and without phonons nothing is absorbed between the two.", "The transition across r²SCAN's least direct gap, at Γ, is allowed: its Kane energy 2|p|²/m is 1.44 eV, as a mean over polarisations.", "Some polarisation reaches 1 per μm at 6.00 eV, and at 6.27 eV all of them do, a spread of 0.27 eV. The first polarisation lies at 33° from a and the last at 49° from a, 82° apart.", "Up to 13 eV, the mean ε₂, smoothed, has peaks of 3.5 at 7.8 eV and 4.6 at 11.1 eV.", "The onsets share the error of HSE06's gap. In our tests on crystals other than halides to which it gave 4 to 6 eV, HSE06 missed 14 measured band gaps by 0.4 eV on average, nearly always too narrow, and 28 edges of absorption by as much, either way."]}, "run_times": {"this_property": ["HSE06 single point with band energies (11 atoms, 48 k-points, bands at 4 k-points): 19 s on 16 vCPUs (AMD EPYC).", "r²SCAN single point with independent-particle optics, 2 runs (11 atoms, 147 k-points): 24 s (1 k-point for the optics, 26 empty bands) and 4.5 min (37 empty bands) on 4 vCPUs (AMD EPYC).", "Together these used 25 vCPU-minutes."]}}